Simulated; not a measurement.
{"subject": "InGaZnO₄ with V on 11.1% of the Ga sites (1.4×10²¹ cm⁻³)", "series": ["Dopants on 11.1% of the Ga sites of InGaZnO₄ (1.4×10²¹ cm⁻³)", "V on Ga in InGaZnO₄"], "host": {"name": "InGaZnO₄", "space_group": "R3m", "conventional_vectors_ang": {"a": [-1.655, 2.867, 0.0], "b": [3.311, 0.0, 0.0], "c": [0.0, 0.0, -25.765]}, "about": "Its lattice was relaxed beforehand in our DFT code, with r²SCAN. It's a crystal with its Ga and Zn in separate layers. Real IGZO has those mixed, and in transistors is mostly amorphous.", "conduction_edge_at": "Γ", "valence_edge_at": "0.33 of the way from Γ to Z"}, "cell": {"about": "One neutral dopant in a periodic cell with the undoped lattice, so the dopants form an ordered array, all of them substitutional, with no pairs, clusters or compensating defects. It doesn't show whether so much can be dissolved, or how much of it would be active in a real sample. In particular, one neutral dopant can't form a negative DX centre by taking another's electron.", "formula": "Zn9In9Ga8O36V", "nearest_dopants_apart_ang": 9.9, "vectors_ang": [[-4.966, 8.601, 0.0], [9.932, 0.0, 0.0], [4.966, -0.956, -8.588]]}, "structure": {"method": "r²SCAN in VASP 6.6.1 (our patched build), on a k-mesh of 3×3×3, through Γ, with our own optimiser. PBEsol first relaxed 6 starts with no symmetry in a cell of 63 atoms: the dopant on its site, with its neighbours moved out or in, with a bond broken in either of two ways, and shaken. r²SCAN then relaxed the lowest few there, each with the symmetry that it nearly had, and the best once more with no symmetry and a bond stretched. That search was repeated in a cell of 28 atoms, where free electrons cost more, and its best form, if new, was tried too. A form with less symmetry is taken only if it's lower by about 0.03 eV. In r²SCAN, a dopant whose valence differs from the replaced atom's began with a moment, and unless one is given lost it, or was lower without it. A hybrid's own relaxation, which wasn't run, might trap a carrier that this leaves free.", "known_error": "The search can miss a lower form for a dopant with two or more spare electrons. ", "site": "Ga site, beside 5 O", "point_group": "m", "dopant's_move_ang": 0.06, "bonds_ang": ["O 1.918", "O 1.921", "O 1.921", "O 1.954", "O 2.077"], "moment_bohr_magnetons": 1.93, "the_replaced_atom's_bonds_ang": ["O 1.911", "O 1.911", "O 1.911", "O 1.954", "O 1.971"], "atoms_near_the_dopant_ang": ["V 0.000 0.000 0.000", "O 0.000 -1.916 -0.094", "O -1.660 0.962 -0.097", "O 1.660 0.962 -0.097", "O 0.000 0.002 1.954", "O 0.000 -0.001 -2.077", "Zn -1.643 0.954 -2.592", "Zn 1.643 0.954 -2.592", "Zn 0.000 -1.900 -2.602", "Ga 1.659 -2.873 -0.063", "Ga -1.659 -2.873 -0.063", "Ga 3.318 0.003 -0.062", "Ga -3.318 0.003 -0.062", "Ga -1.659 2.878 -0.062", "Ga 1.659 2.878 -0.062", "In -1.661 0.962 2.998", "In 1.661 0.962 2.998", "In 0.000 -1.917 3.002", "O 1.646 -2.858 1.892", "O -1.646 -2.858 1.892", "O 3.303 0.008 1.890", "O -3.303 0.008 1.890", "O -1.652 2.860 1.890", "O 1.652 2.860 1.890", "O 3.309 -1.909 -0.077", "O -3.309 -1.909 -0.077", "O 0.000 3.825 -0.079", "O 3.312 0.004 -2.031", "O -3.312 0.004 -2.031", "O 1.652 -2.870 -2.030", "O -1.652 -2.870 -2.030", "O -1.660 2.873 -2.030", "O 1.660 2.873 -2.030"], "other_forms": [{"energy_over_it_eV": 0.0, "site": "Ga site, beside 5 O", "point_group": "m", "dopant's_move_ang": 0.07, "bonds_ang": ["O 1.921", "O 1.921", "O 1.921", "O 1.971", "O 2.060"], "moment_bohr_magnetons": 1.93}], "notes": ["This cell's shape keeps only a mirror of the crystal's symmetry.", "Another site or form lies close, and the other methods might prefer it."]}, "lattice_strain": {"method": "r²SCAN in VASP 6.6.1 (our patched build): the doped cell's stress, less the undoped cell's and corrected for the plane waves' cutoff and the forces left on its atoms, over the host's stiffness. This is the strain that would free the cell, to first order, averaged over the dopant's orientations. It includes the free carriers' own effect. The bands below are at the undoped lattice, and the gap's further change is the undoped host's under this strain, in r²SCAN.", "known_error": "Against measured lattices, for 17 dopants in Si, Ge, diamond, GaAs, GaSb and two oxides, the median error in the strain over the dopants' density was 0.25 Å³, or 9%, with every sign right, which passed our check. In those oxides, Nb's in SrTiO₃ was 1% too large, and Sn's in In₂O₃ 37% too small. It has no layered host.", "mean_linear_strain_percent": 0.107, "by_axis_percent": {"across c": 0.094, "along c": 0.133}, "linear_strain_over_the_dopants'_density_ang3": 0.78, "gap's_further_change_eV": -0.013}, "bands": {"method": "Each method is a self-consistent run in VASP 6.6.1 (our patched build) on the structure above, with a Gaussian smearing of 0.08 eV and no spin–orbit coupling. Our own script unfolds its orbitals by projecting them on the host's Bloch states. A doped cell's band edge is where most of the weight of the host's edge state has gone, so the dopant's own states may lie in the gap beyond it. Where the dopant splits degenerate states, an edge or valley is the mean of those that fold onto one k-point of the cell. Changes are from the same cell with no dopant, and an edge's own shift is against the mean potential at the cores of the host's atoms beyond the dopant's neighbours. A share on an atom is that of the weight within all the atoms' spheres. Carriers count as free where over half of their orbital (or 35%, if that gives a whole number of them) lies on the host's few states nearest the edge, or nearly all on its nearest dozen, and the edge itself holds some. Two filled orbitals that share one such state evenly count as one. The plane waves reach 430 eV, with the PAW files Ga_d_GW, In_d_GW, O_GW, V_sv and Zn_GW. The array folds host states near the conduction edge onto each other, and the dopant's self-consistent potential mixes them. The scattering potential is the root-mean-square matrix element between those that first become nearly level, about 1.51 eV from the edge and 0.73 Å⁻¹ apart, times the cell's volume. Where a second band is nearly level at the same wavevector, the mean includes the element with it too, which may be zero by symmetry. In the Born approximation the rate of scattering between them goes as its square. It isn't a mobility, and says nothing of scattering between other states. It's left out where the dopant mixes them strongly with further levels. Levels are from the doped cell's valence edge, and their ranges are over the k-points that were run. The dopant's own are the states with over a quarter of their weight on it, within the energies that were looked at.", "known_error": "Which of a dopant's carriers are bound, and its own levels, weren't checked against measurements, and one dopant in a cell can't be a mixture of charge states. Mo on 6.25% of In₂O₃'s In sites has no free electrons here in HSE06, though measured Mo-doped films have 2 to 5×10²⁰ cm⁻³. In our tests on F in ZnO and Al in Si, a cutoff of 620 eV with finer grids moved the meta-GGAs' change of gap, Fermi level and mass by at most 1%. For Al in 54 atoms of Si, a finer k-mesh moved HSE06's by 3%, 1% and under 1%. The array's shape matters. For 147 dopants in two shapes of cell, scaled to one concentration, r²SCAN's change of gap differed by a median of 0.012 eV (28% of it), and for one in ten by over 0.04 eV, or more than its own size. ", "HSE06, a screened hybrid": {"k_mesh": "2×2×2, shifted off Γ", "spin": "It was started with a moment, and the array's moments are all parallel. An edge's level is the two spins' mean.", "outcome": "It gives no free carriers.", "moment_bohr_magnetons": {"cell": 2.0, "in_the_dopant's_sphere": 1.84, "in_its_neighbours'": 0.01}, "undoped_gap_eV": 2.995, "gap_change_eV": 0.082, "conduction_edge": {"shift_eV": 0.113, "weight_kept_percent": 98, "on_the_dopant_percent": 0.8, "minority_spin_over_majority_eV": 0.013}, "valence_edge": {"shift_eV": 0.031, "weight_kept_percent": 94, "on_the_dopant_percent": 1.0, "minority_spin_over_majority_eV": 0.037}, "gap_between_the_cell's_filled_and_empty_bands_at_the_k_points_run_eV": 1.539, "conduction_band_at_the_level_that_one_electron_for_each_dopant_would_reach": {"slope_over_the_undoped_band's": 0.97, "with_only_the_seven_nearest_put_down_to_the_array": 0.97, "with_the_array's_own_slowing": 0.95, "weight_kept_percent": 95, "on_the_dopant_percent": 2.4, "mostly_in_its_shell": "d", "on_the_replaced_atom_when_undoped_percent": 1.8}, "scattering_potential_for_electrons_eV_ang3": 73.0, "impurity_bands_in_the_gap": [{"spin": "majority", "mean_eV": 1.51, "range_eV": [1.48, 1.53], "filled_percent": 100, "on_the_dopant_percent": 76, "on_its_neighbours_percent": 15, "can_hold_electrons": 2}], "dopant's_own_levels": [{"shell": "d", "lies": "in the gap", "spin": "majority", "mean_eV": 1.51, "range_eV": [1.48, 1.53], "filled_percent": 100, "on_the_dopant_percent": 76}, {"shell": "d", "lies": "in the conduction band", "spin": "majority", "mean_eV": 5.18, "range_eV": [4.93, 5.45], "filled_percent": 0, "on_the_dopant_percent": 69}, {"shell": "d", "lies": "in the conduction band", "spin": "minority", "mean_eV": 6.08, "range_eV": [5.97, 6.33], "filled_percent": 0, "on_the_dopant_percent": 67}], "energies_looked_at_eV": [-1.1, 6.6], "notes": ["The cell's own gap is narrower than that between these edges, since other states lie between them."]}, "r²SCAN, a meta-GGA": {"k_mesh": "3×3×3, through Γ", "spin": "It was started with a moment, and the array's moments are all parallel. An edge's level is the two spins' mean.", "outcome": "It gives no free carriers.", "moment_bohr_magnetons": {"cell": 1.93, "in_the_dopant's_sphere": 1.76, "in_its_neighbours'": 0.01}, "undoped_gap_eV": 1.749, "gap_change_eV": 0.084, "conduction_edge": {"shift_eV": 0.112, "weight_kept_percent": 97, "on_the_dopant_percent": 1.2, "minority_spin_over_majority_eV": 0.015}, "valence_edge": {"shift_eV": 0.028, "weight_kept_percent": 96, "on_the_dopant_percent": 0.8, "minority_spin_over_majority_eV": 0.024}, "gap_between_the_cell's_filled_and_empty_bands_at_the_k_points_run_eV": -0.012, "conduction_band_at_the_level_that_one_electron_for_each_dopant_would_reach": {"slope_over_the_undoped_band's": 0.86, "with_only_the_seven_nearest_put_down_to_the_array": 0.86, "with_the_array's_own_slowing": 0.84, "weight_kept_percent": 80, "on_the_dopant_percent": 13.0, "mostly_in_its_shell": "d", "on_the_replaced_atom_when_undoped_percent": 1.8}, "dopant's_own_levels": [{"shell": "d", "lies": "in the gap", "spin": "majority", "mean_eV": 1.83, "range_eV": [1.81, 1.85], "filled_percent": 96, "on_the_dopant_percent": 81}, {"shell": "d", "lies": "in the conduction band", "spin": "majority", "mean_eV": 3.32, "range_eV": [3.14, 3.39], "filled_percent": 0, "on_the_dopant_percent": 76}, {"shell": "d", "lies": "in the conduction band", "spin": "minority", "mean_eV": 4.26, "range_eV": [4.03, 4.35], "filled_percent": 0, "on_the_dopant_percent": 69}, {"shell": "d", "lies": "in the conduction band", "spin": "minority", "mean_eV": 5.07, "range_eV": [4.97, 5.25], "filled_percent": 0, "on_the_dopant_percent": 59}], "energies_looked_at_eV": [-1.1, 5.3], "notes": ["The cell's own gap is negative, as its filled and empty bands overlap."]}, "TASK, a meta-GGA made for band gaps": {"k_mesh": "3×3×3, through Γ", "spin": "It was started with a moment, and the array's moments are all parallel. An edge's level is the two spins' mean.", "outcome": "It gives no free carriers.", "moment_bohr_magnetons": {"cell": 2.0, "in_the_dopant's_sphere": 1.95, "in_its_neighbours'": -0.09}, "undoped_gap_eV": 2.671, "gap_change_eV": 0.082, "conduction_edge": {"shift_eV": 0.123, "weight_kept_percent": 97, "on_the_dopant_percent": 0.7, "minority_spin_over_majority_eV": 0.025}, "valence_edge": {"shift_eV": 0.041, "weight_kept_percent": 96, "on_the_dopant_percent": 0.6, "minority_spin_over_majority_eV": 0.017}, "gap_between_the_cell's_filled_and_empty_bands_at_the_k_points_run_eV": 0.582, "conduction_band_at_the_level_that_one_electron_for_each_dopant_would_reach": {"slope_over_the_undoped_band's": 0.95, "with_only_the_seven_nearest_put_down_to_the_array": 0.95, "with_the_array's_own_slowing": 0.93, "weight_kept_percent": 92, "on_the_dopant_percent": 4.5, "mostly_in_its_shell": "d", "on_the_replaced_atom_when_undoped_percent": 2.1}, "scattering_potential_for_electrons_eV_ang3": 62.0, "impurity_bands_in_the_gap": [{"spin": "majority", "mean_eV": 2.15, "range_eV": [2.13, 2.16], "filled_percent": 100, "on_the_dopant_percent": 83, "on_its_neighbours_percent": 11, "can_hold_electrons": 2}], "dopant's_own_levels": [{"shell": "d", "lies": "in the gap", "spin": "majority", "mean_eV": 2.15, "range_eV": [2.13, 2.16], "filled_percent": 100, "on_the_dopant_percent": 83}, {"shell": "d", "lies": "in the conduction band", "spin": "majority", "mean_eV": 3.49, "range_eV": [3.29, 3.7], "filled_percent": 0, "on_the_dopant_percent": 75}, {"shell": "d", "lies": "in the conduction band", "spin": "minority", "mean_eV": 5.14, "range_eV": [4.87, 5.25], "filled_percent": 0, "on_the_dopant_percent": 71}, {"shell": "d", "lies": "in the conduction band", "spin": "majority", "mean_eV": 5.54, "range_eV": [5.24, 6.11], "filled_percent": 0, "on_the_dopant_percent": 47}, {"shell": "d", "lies": "in the conduction band", "spin": "minority", "mean_eV": 5.92, "range_eV": [5.8, 6.07], "filled_percent": 0, "on_the_dopant_percent": 62}], "energies_looked_at_eV": [-1.2, 6.3], "notes": ["The cell's own gap is narrower than that between these edges, since other states lie between them."]}, "LAK, a meta-GGA made for gaps and bonding": {"k_mesh": "3×3×3, through Γ", "spin": "It was started with a moment, and the array's moments are all parallel. An edge's level is the two spins' mean.", "outcome": "It gives no free carriers.", "moment_bohr_magnetons": {"cell": 1.99, "in_the_dopant's_sphere": 1.81, "in_its_neighbours'": 0.03}, "undoped_gap_eV": 1.981, "gap_change_eV": 0.074, "conduction_edge": {"shift_eV": 0.113, "weight_kept_percent": 97, "on_the_dopant_percent": 0.8, "minority_spin_over_majority_eV": 0.014}, "valence_edge": {"shift_eV": 0.039, "weight_kept_percent": 96, "on_the_dopant_percent": 0.8, "minority_spin_over_majority_eV": 0.026}, "gap_between_the_cell's_filled_and_empty_bands_at_the_k_points_run_eV": 0.196, "conduction_band_at_the_level_that_one_electron_for_each_dopant_would_reach": {"slope_over_the_undoped_band's": 0.89, "with_only_the_seven_nearest_put_down_to_the_array": 0.88, "with_the_array's_own_slowing": 0.87, "weight_kept_percent": 83, "on_the_dopant_percent": 11.0, "mostly_in_its_shell": "d", "on_the_replaced_atom_when_undoped_percent": 1.9}, "impurity_bands_in_the_gap": [{"spin": "majority", "mean_eV": 1.84, "range_eV": [1.82, 1.85], "filled_percent": 100, "on_the_dopant_percent": 81, "on_its_neighbours_percent": 12, "can_hold_electrons": 2}], "dopant's_own_levels": [{"shell": "d", "lies": "in the gap", "spin": "majority", "mean_eV": 1.84, "range_eV": [1.82, 1.85], "filled_percent": 100, "on_the_dopant_percent": 81}, {"shell": "d", "lies": "in the conduction band", "spin": "majority", "mean_eV": 3.55, "range_eV": [3.36, 3.62], "filled_percent": 0, "on_the_dopant_percent": 77}, {"shell": "d", "lies": "in the conduction band", "spin": "minority", "mean_eV": 4.6, "range_eV": [4.41, 4.66], "filled_percent": 0, "on_the_dopant_percent": 70}, {"shell": "d", "lies": "in the conduction band", "spin": "minority", "mean_eV": 5.4, "range_eV": [5.25, 5.64], "filled_percent": 0, "on_the_dopant_percent": 62}], "energies_looked_at_eV": [-1.2, 5.6], "notes": ["The cell's own gap is narrower than that between these edges, since other states lie between them."]}, "agreement": "The methods agree on the number of free carriers. At the undoped lattice the gap widens in HSE06, r²SCAN, TASK and LAK."}, "run_times": ["PBEsol relaxation of a doped cell in VASP, 12 runs (28 to 63 atoms): 205 to 791 s each on 8 vCPUs (AMD EPYC, Intel Xeon).", "r²SCAN relaxation of a doped cell in VASP, 6 runs (28 to 63 atoms): 2,129 to 9,737 s each on 32 vCPUs (AMD EPYC, Intel Xeon).", "r²SCAN relaxation of a doped cell in VASP, 2 runs (28 atoms): 1,083 to 1,330 s each on 16 vCPUs (Intel Xeon).", "r²SCAN bands of the doped cell in VASP (63 atoms): 1,038 s on 32 vCPUs (Intel Xeon).", "r²SCAN bands of the undoped cell in VASP (63 atoms): 956 s on 32 vCPUs (AMD EPYC).", "TASK bands of the doped cell in VASP (63 atoms): 2,206 s on 32 vCPUs (AMD EPYC).", "TASK bands of the undoped cell in VASP (63 atoms): 1,059 s on 32 vCPUs (AMD EPYC).", "LAK bands of the doped cell in VASP (63 atoms): 1,021 s on 32 vCPUs (Intel Xeon).", "LAK bands of the undoped cell in VASP (63 atoms): 660 s on 32 vCPUs (AMD EPYC).", "HSE06 bands of the doped cell in VASP (63 atoms): 15,888 s on 32 vCPUs (AMD EPYC).", "HSE06 bands of the undoped cell in VASP (63 atoms): 5,249 s on 32 vCPUs (AMD EPYC).", "r²SCAN stress of the doped cell in VASP (63 atoms): 2,051 s on 32 vCPUs (AMD EPYC).", "r²SCAN stress of the undoped cell in VASP (63 atoms): 613 s on 32 vCPUs (AMD EPYC)."]}